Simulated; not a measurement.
{"formula": "CaSe", "space_group": "P6_3/mmc", "property": "spin–orbit splittings at the band edges", "method": {"name": "r²SCAN with spin–orbit coupling", "program": "dft", "known_error": "In our tests on 11 semiconductors with no atom heavier than tellurium, r²SCAN's split-off energies were typically 5% under the measured ones (in Carrier and Wei, arXiv:cond-mat/0403409), while its gaps are usually too narrow, and its spin splittings have had only one test against measurement (Sakano et al., arXiv:1205.3005)."}, "notes": ["The bands, and so the gap, were made self-consistent with spin–orbit coupling, with no atom moved.", "The crystal has an inversion, which with time reversal keeps every level twofold, so no band's spins are split.", "The remaining notes are on the crystal's structure and ground state.", "The gap in r²SCAN+rVV10 is typically 20 to 30% too narrow, by our tests."], "caution": "Some of these results are doubtful; see the notes after them.", "values": {"r²SCAN_gap_without_the_coupling_eV": 2.66, "r²SCAN_gap_with_the_coupling_eV": 2.53, "valence_top_at": "Γ", "conduction_bottom_at": "M", "valence_spin_splitting_meV": 0, "valence_spin_splitting_coefficient_α_eV_Å": 0, "conduction_spin_splitting_meV": 0, "conduction_spin_splitting_coefficient_α_eV_Å": 0}, "measured": ["Measured on CaSe (NaCl type, Fm-3m): band gap 3.85 eV (single crystal, 2 K, indirect, X conduction band to Γ valence band).", "Measured on CaSe (NaCl type, Fm-3m): band gap 3.85 eV (single crystal, 2 K, indirect, X conduction band to Gamma valence band).", "Measured on CaSe (NaCl structure, Fm-3m): band gap 3.85 eV (2 K, indirect, X-Gamma)."], "structure": {"cell": {"a": 4.111, "c": 7.138}, "sites": [["Ca", "2a", 0, 0, 0], ["Se", "2c", "1/3", "2/3", 0.25]], "relaxed_in": "r²SCAN+rVV10", "starting_structure": "a calculated one from the Alexandria database"}, "ground_state": {"method": "r²SCAN+rVV10", "program": "dft", "energy_above_hull_meV_per_atom": 79, "magnetic_order": "none"}, "notes_on_the_results": {"notes": ["Without the coupling, the valence edge at Γ has three levels within 383 meV. With it, the second pair of levels there lies 169 meV lower than the first, and the third 618 meV lower. The closest fit to one threefold level has a split-off energy of 399 meV. That doesn't count as a value, since levels so far apart may be unrelated, and fit by chance.", "Without the coupling, the conduction edge isn't a threefold level that lies clear of the other bands, so it gets no split-off energy.", "The remaining notes are on the crystal's structure and ground state.", "The crystal lies 79 meV per atom above another structure of this formula, a measured one (COD 9008607) in space group Fm-3m."]}, "run_times": {"this_property": ["r²SCAN single point, 2 runs (4 atoms): 5 s (144 k-points) and 7 s (486 k-points) on 4 vCPUs (AMD EPYC).", "r²SCAN single point with band energies, 2 runs (4 atoms, 144 k-points): 6 s (bands at 65 k-points) and 6 s (bands at 8 k-points) on 4 vCPUs (AMD EPYC).", "r²SCAN+SOC single point with band energies (4 atoms, 144 k-points, with a search for the band edges over many further k-points): 6 s on 16 vCPUs (AMD EPYC).", "Together these used 3.2 vCPU-minutes."]}}